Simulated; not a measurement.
{"formula": "NaNpP2O7", "space_group": "C2", "property": "relaxed structure and formation energy", "method": {"name": "r²SCAN+U (U = 1 eV on Np)", "program": "dft", "known_error": "On 18 oxides and halides of Np and Pu in our tests, each left out of the fit of its elements' energies, it missed measured formation enthalpies by 0.04 eV per atom on average, but, partly against estimated enthalpies, it put some halides 0.05 to 0.27 too low."}, "notes": ["A learned potential took the relaxation's first steps, and DFT finished it. No distortion of lower symmetry was looked for, except any that an order of spins or orbitals brings, so the crystal may be unstable against one.", "The values with spin–orbit coupling rest on a further run, with no atom moved and the spins started along c. All the others leave it out.", "The hull is built from a list of measured and predicted phases of these elements, in the same method. Most of those were relaxed by a learned potential and then loosely by DFT, which in a few left the potential's cell as it was.", "The energies of the metals with a U, and of O₂, F₂ and Cl₂, each have a shift that is fitted to measured formation enthalpies.", "A label such as O1 counts that element's sites, in the structure's order.", "The formation energy is relative to bcc Na, Np's fitted energy, black P (measured enthalpies usually start from red P or else from white P, which lies higher) and O₂'s fitted energy.", "Our list of phases has no other structure of this formula, so none was compared.", "The moments on neptunium are the spins alone, without the orbital moment, which opposes the spin and is usually as large or larger. The real moments on neptunium, and their order, may be quite different, or they may vanish.", "Neptunium has no stable isotope, so this crystal is radioactive.", "The formation energy isn't corrected for spin–orbit coupling.", "In our tests on NpO₂ and PuO₂, the gap in r²SCAN+U was 0.9 to 1.4 eV too narrow (against the measured gaps in McCleskey et al., J. Appl. Phys. 113, 013515, 2013).", "With spin–orbit coupling a gap in r²SCAN+U is usually too narrow, so it needn't be nearer the real one than the gap without.", "r²SCAN+U can choose the wrong magnetic order, or give one to a crystal that really has none."], "caution": "Some of these results are doubtful; see the notes after them.", "values": {"formation_energy_eV_per_atom": -2.812, "energy_above_hull_meV_per_atom": 62, "band_gap_eV": 2.4, "gap_is_direct": false, "least_direct_gap_eV": 2.45, "density_g_per_cm3": 4.65, "volume_Å3_per_atom": 14.08, "magnetic_order": "ferromagnetic", "kind_of_order_is_decided_in_this_method": false, "net_moment_μB_per_formula_unit": 4.0, "band_gap_with_spin_orbit_eV": 2.03, "dimensions_of_bonding": 3, "is_polar": true, "nearest_neighbours_Å": {"P–O": 1.52, "Np–O": 2.34, "Na–O": 2.39}, "neighbours": {"Na": "6 O (2 at 2.39, 2 at 2.46 and 2 at 2.83 Å) [2 more O at 3.37 Å]", "Np": "6 O (2 at 2.34, 2 at 2.38 and 2 at 2.41 Å) [NpO₆ octahedron, angles 81 to 106°]", "P": "4 O (2 at 1.52, 1 at 1.53 and 1 at 1.61 Å)", "O1": "2 P at 1.61 Å (150° apart)", "O2 and O4": "1 P at 1.52 to 1.53 Å, 1 Na at 2.39 to 2.46 Å and 1 Np at 2.38 to 2.41 Å", "O3": "1 P at 1.52 Å, 1 Np at 2.34 Å and 1 Na at 2.83 Å"}, "shortest_distances_of_other_pairs_Å": {"Na–Np": 3.61}, "lowest_mixture_of_other_formulas": [{"formula": "NpPO4", "space_group": "P2_1/c", "share_of_atoms": 0.545, "formation_energy_eV_per_atom": -3.19, "structure_is_by_analogy": true}, {"formula": "NaPO3", "space_group": "P-1", "share_of_atoms": 0.455, "formation_energy_eV_per_atom": -2.496, "structure_is_from": "the Materials Project"}], "energy_above_that_mixture_meV_per_atom": 62}, "structure": {"cell": {"a": 7.041, "b": 9.421, "c": 4.773, "beta": 101.91}, "sites": [["Na", "2a", 0, 0, 0], ["Np", "2a", 0, 0.617, 0], ["P", "4c", 0.2037, 0.296, 0.4225], ["O", "2b", 0, 0.2522, 0.5], ["O", "4c", 0.1521, 0.8098, 0.2944], ["O", "4c", 0.1824, 0.4342, 0.2566], ["O", "4c", 0.2454, 0.1695, 0.2448]], "relaxed_in": "r²SCAN+U (U = 1 eV on Np)", "before_relaxation": {"source": "a calculated one from the Alexandria database", "space_group": "C2", "cell": {"a": 7.113, "b": 9.322, "c": 4.85, "beta": 101.73}, "sites": [["Na", "2a", 0, 0, 0], ["Np", "2a", 0, 0.6173, 0], ["P", "4c", 0.2003, 0.2907, 0.4195], ["O", "2b", 0, 0.2394, 0.5], ["O", "4c", 0.1532, 0.8023, 0.3012], ["O", "4c", 0.1733, 0.4343, 0.2645], ["O", "4c", 0.2434, 0.1666, 0.2327]]}}, "notes_on_the_results": {"notes": ["The lowest orders that were compared lie within 1 meV per magnetic atom of each other, so in this method the crystal would order only below about 10 K, if at all, unless other pairs of spins couple more strongly.", "Through its 6 O, Na shares edges with 3 Np, and corners with 6 P. Through its 6 O, Np shares edges with 3 Na, and corners with 6 P. Through its 4 O, P shares corners with 3 Na, 3 Np and 1 P (P–O–P 150°).", "The magnetic order is undecided, since the lowest states are too close to rank with confidence.", "The gap depends on the order: in r²SCAN+U and on the same k-points, another state, with opposed spins and no net moment, has a gap that is 0.11 eV wider.", "Occupations of the f shells' natural orbitals, out of 1 for each spin, with U = 1 eV on Np: Np, majority 1.00 × 3, 0.99, 0.04, 0.03, 0.01 and minority 0.04 × 2, 0.03, 0.01 × 3, 0.00. These 5f orbitals are found without spin–orbit coupling, which would mix them, so the real states are combinations of them.", "The electrons with a U may settle in several states, and this is the lowest that a search found in this cell.", "The band gap is indirect, from a point near k = (0.15, 1, 0.08) to Γ. Both edges of the gap belong to the majority spin. The least direct gap within one spin lies at Γ. Here k is in the reciprocal axes of the conventional cell."]}, "run_times": {"relaxation_and_ground_state": ["The learned potential PET-OMat, first guess at the structure, which DFT may not use (11 atoms): 9 s on 4 vCPUs (AMD EPYC).", "r²SCAN+U single point, 11 runs (spin-polarised): from 23 s (11 atoms, 48 k-points, light settings) to 3.4 min (11 atoms, 75 k-points) on 4 vCPUs (Intel Xeon), summing to 8.8 min.", "r²SCAN+U single point, 4 runs (spin-polarised): from 12 s (22 atoms, 32 k-points, light settings) to 80 s (22 atoms, 144 k-points) on 16 vCPUs (Intel Xeon), summing to 2.7 min.", "r²SCAN+U search for the lowest filling of the orbitals, 2 runs (11 atoms, 16 k-points, spin-polarised, light settings): 21 to 30 s each on 4 vCPUs (Intel Xeon).", "r²SCAN+U relaxation (11 atoms, 75 k-points, spin-polarised, 12 steps): 2.2 min on 16 vCPUs (Intel Xeon).", "r²SCAN+U single point with band energies, 2 runs (11 atoms, 288 k-points, spin-polarised): 63 s (bands at 35 k-points) and 4.0 min (bands at 130 k-points) on 16 vCPUs (Intel Xeon).", "r²SCAN+U single point with band energies (11 atoms, 48 k-points, bands at 16 k-points, spin-polarised): 47 s on 4 vCPUs (Intel Xeon).", "r²SCAN+U+SOC single point with band energies, 2 runs (11 atoms, 48 k-points): 55 s (bands at 16 k-points) and 4.4 min (with a search for the band edges over many further k-points) on 16 vCPUs (Intel Xeon).", "Together these used 4.8 vCPU-hours."]}}